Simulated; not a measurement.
{"formula": "Y2Co3Ga9", "space_group": "Cmcm", "property": "Bader charges", "method": {"name": "r²SCAN, with Bader's analysis of the density", "program": "our DFT code", "known_error": "In our tests on over 100 crystals, our DFT code's and VASP's mean charges of an element differed by 0.01 e in the median, and by about 0.3 e at most, in perchlorates, where our DFT code's match a calculation with all the electrons."}, "notes": ["Sites are numbered by element in the order of the structure's list, and are given only where an element's atoms differ by 0.05 e or more.", "A Bader charge is not an oxidation state: in a salt it's usually smaller, and in an alloy it also counts how the atoms share the space.", "Our own script averages the atoms' charges, and gives any maximum of the density on a bond between two like atoms of a non-metal or metalloid to those atoms.", "Electrons between the atoms, as in an electride, count as an atom's unless the density has a maximum there."], "values": {"mean_charges_e": {"Y": 1.58, "Co": -0.56, "Ga": -0.16}, "charges_of_unlike_sites_e": {"Ga1": -0.21, "Ga2": -0.07, "Ga3": -0.19, "Ga4": -0.19}, "mean_basin_volumes_Å3": {"Y": 14.8, "Co": 14.3, "Ga": 15.9}}, "structure": {"cell": {"a": 12.597, "b": 7.3, "c": 9.38}, "sites": [["Y", "8g", 0.1648, 0.1674, 0.25], ["Co", "4a", 0, 0, 0], ["Co", "8e", 0.3291, 0, 0], ["Ga", "4c", 0, 0.877, 0.25], ["Ga", "8f", 0, 0.3355, 0.058], ["Ga", "8g", 0.106, 0.5587, 0.25], ["Ga", "16h", 0.166, 0.1679, 0.5699]], "relaxed_in": "r²SCAN", "starting_structure": "a calculated one from the Materials Project"}, "ground_state": {"method": "r²SCAN", "program": "our DFT code", "energy_above_hull_meV_per_atom": 0, "magnetic_order": "none"}, "run_times": {"this_property": ["Our DFT code, r²SCAN single point with Bader charges (28 atoms, 240 k-points): 47 s on 16 vCPUs (AMD EPYC)."]}}